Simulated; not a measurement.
{"formula": "Mg2ScPN4", "space_group": "Pmn2_1", "property": "electric field gradients and quadrupole couplings", "method": {"name": "r²SCAN", "program": "dft", "known_error": "In our tests on 74 crystals, 83 quadrupole couplings of various elements lay typically 10% from the measured ones, and within 25% four times in five, though small ones can be far off."}, "notes": ["The gradients are for atoms at rest. Vzz is the tensor's principal value of largest size. A coupling is the size of eQVzz/h, for the isotope's tabulated quadrupole moment Q (Stone, IAEA, INDC(NDS)-0833, 2021). A site's number counts its element's sites in the structure's order.", "The remaining notes are on the crystal's structure and ground state.", "The gap in r²SCAN is typically 20 to 30% too narrow, by our tests."], "caution": "Some of these results are doubtful; see the notes after them.", "values": {"sites": {"Mg": {"Vzz_1e21_V_per_m2": -0.85, "asymmetry": 0.89, "isotope": "25Mg", "quadrupole_coupling_size_MHz": 4.11, "highest_NQR_line_MHz": 1.11}, "Sc": {"Vzz_1e21_V_per_m2": 4.02, "asymmetry": 0.91, "Vzz_axis": "at 65° to its shortest bond (to N)", "isotope": "45Sc", "quadrupole_coupling_size_MHz": 21.4, "highest_NQR_line_MHz": 4.17}, "P": {"Vzz_1e21_V_per_m2": 0.54, "asymmetry": 0.72}, "N1": {"Vzz_1e21_V_per_m2": 3.99, "asymmetry": 0.49, "isotope": "14N", "quadrupole_coupling_size_MHz": 1.97, "highest_NQR_line_MHz": 1.72}, "N2": {"Vzz_1e21_V_per_m2": 3.51, "asymmetry": 0.15, "isotope": "14N", "quadrupole_coupling_size_MHz": 1.73, "highest_NQR_line_MHz": 1.36}, "N3": {"Vzz_1e21_V_per_m2": 3.97, "asymmetry": 0.14, "isotope": "14N", "quadrupole_coupling_size_MHz": 1.96, "highest_NQR_line_MHz": 1.54}}}, "structure": {"cell": {"a": 6.576, "b": 5.624, "c": 5.061}, "sites": [["Mg", "4b", 0.2466, 0.1687, 0], ["Sc", "2a", 0, 0.3514, 0.4945], ["P", "2a", 0, 0.6761, 0.0139], ["N", "2a", 0, 0.3913, 0.9169], ["N", "2a", 0, 0.6855, 0.3401], ["N", "4b", 0.2111, 0.8102, 0.9113]], "relaxed_in": "r²SCAN", "starting_structure": "a calculated one from the Alexandria database"}, "ground_state": {"method": "r²SCAN", "program": "dft", "energy_above_hull_meV_per_atom": 92, "magnetic_order": "none"}, "notes_on_the_results": {"notes": ["Where the asymmetry is near 1, Vzz's sign and axis say little."]}, "run_times": {"this_property": ["r²SCAN single point with electric field gradients (16 atoms, 200 k-points): 20 s on 4 vCPUs (AMD EPYC)."]}}